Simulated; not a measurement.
{"material": "amorphous Hf₅₇Al₄₃ oxynitride with 18% N", "family": "amorphous high-κ oxides", "design": {"base": "Hf", "second": "Al", "second_percent": 43, "third": null, "third_percent": 0, "fourth": null, "fourth_percent": 0, "nitrogen": 18}, "nominal_atomic_percent": {"Al": 16.3, "Hf": 21.61, "N": 11.18, "O": 50.91}, "method": "One cell of this glass, which learned potentials quenched from the melt and DFT then relaxed. One cell's values scatter about the glass's. Springs kept the hot anions from pairing. So fast a quench leaves more disorder than a real glass has, and the composition may really crystallise or unmix. VASP then calculated the cells in r²SCAN+rVV10 at one k-point, without spin. A cell counts as relaxed if no force is over 0.15 eV/Å. A learned potential proposes how the ions follow a strain or a field, and directions in which it slides are pinned. That can leave one cell's modulus a fifth too high. The moduli are Voigt's averages, an upper bound. Neighbours are counted within 1.32 times the cation's usual distance to its three nearest anions, and their means are over the cations. The mean bond length averages each kind of bond's median. The formation energy is from the elements' crystals and molecules, whose runs had their own cutoff and k-meshes, with no correction. The electrons' responses are plain r²SCAN's. The spectrum is of independent electrons on a finer mesh, with the empty bands raised by HSE06's shift. Tauc's line is fitted where α is 30,000 to 200,000 per cm, and no gap is given where it ends well below the cells' lowest transitions. The index is at 633 nm, from ε∞ in a finite field, with that spectrum's dispersion.", "check_against_measurements": {"summary": "Against measurements on dense films and bulk glasses of oxides and oxynitrides, this method's mean error, and its root-mean-square error in a change, were: density 1% low and 5% (45 cases); Young's modulus 18% low and 21% (29 cases); index 1% high and 3% (34 cases); dielectric constant κ 3% low and 37% (76 cases); Tauc gap 13% low and 23% (31 cases, and 1 with no value). Over amorphous materials of all sorts, they were 1% high and 2% for 50 bond lengths, and 1% high and 13% for 53 coordination numbers. No formation energy or thermal conductivity was compared.", "properties": {"density": {"bar": "met", "least_change_taken_as_resolved": "12%"}, "Young's modulus": {"bar": "missed, with an error in a change of 21% (23% among films), against a bar of 11% and 64% for predicting no change", "least_change_taken_as_resolved": "26%"}, "refractive index": {"bar": "missed, with an error in a change of 4.1% among films, against a bar of 3.5% and 19% for predicting no change", "least_change_taken_as_resolved": "7%"}, "dielectric constant κ": {"bar": "missed, with an error in a change of 37% (45% among films), against a bar of 15% and 90% for predicting no change", "least_change_taken_as_resolved": "57%"}, "Tauc gap": {"bar": "missed, with an error in a change of 23%, against a bar of 9% and 39% for predicting no change", "least_change_taken_as_resolved": "26%"}, "mean bond length": {"bar": "missed, with an error in a change of 2.7% among films, against a bar of 2% and 22% for predicting no change", "least_change_taken_as_resolved": "4%"}, "mean coordination number": {"bar": "missed, with an error in a change of 13% (15% among films), against a bar of 10% and 69% for predicting no change", "least_change_taken_as_resolved": "17%"}}}, "atoms_in_the_cell": {"Al": 15, "Hf": 22, "N": 11, "O": 50}, "density_g_per_cm3": 7.333, "youngs_modulus_gpa": 160.205, "mean_coordination": 5.405, "mean_bond_length_angstrom": 2.012, "formation_energy_ev_per_atom": -3.132, "bulk_modulus_gpa": 121.879, "shear_modulus_gpa": 62.535, "failures": [], "structure_from_the_learned_potential": {"cubic_cell_side_angstrom": 10.633, "positions_angstrom": {"Al": [[3.529, 7.089, 9.426], [3.238, 5.926, 3.527], [3.903, 0.746, 9.433], [7.074, 3.346, 10.145], [3.659, 3.711, 10.032], [6.879, 0.317, 9.086], [1.719, 9.942, 9.777], [2.291, 9.16, 7.309], [6.578, 9.908, 5.84], [7.86, 6.459, 2.793], [7.624, 2.063, 2.333], [3.452, 3.103, 7.192], [2.454, 0.757, 5.254], [9.121, 8.641, 4.606], [4.898, 8.941, 0.158]], "Hf": [[1.642, 4.832, 1.24], [0.287, 2.431, 0.009], [1.979, 5.679, 7.501], [5.23, 4.438, 2.042], [0.377, 6.454, 4.07], [5.41, 5.617, 5.654], [7.013, 2.018, 6.826], [10.178, 1.541, 4.879], [6.929, 6.613, 10.516], [5.098, 2.073, 4.16], [8.934, 9.039, 10.536], [10.499, 10.147, 2.348], [3.733, 8.959, 3.885], [8.237, 4.146, 4.593], [1.931, 3.599, 4.793], [8.392, 6.978, 7.064], [9.861, 5.783, 10.152], [6.682, 9.5, 2.5], [10.212, 0.547, 8.027], [10.133, 3.827, 7.28], [2.592, 1.295, 2.069], [1.782, 8.154, 1.317]], "N": [[2.275, 3.062, 0.438], [3.586, 2.197, 5.678], [0.055, 5.599, 8.225], [8.967, 1.949, 6.548], [1.454, 1.795, 3.97], [1.583, 4.878, 3.247], [10.395, 4.258, 0.63], [6.51, 5.93, 1.692], [8.615, 10.46, 9.154], [0.307, 9.284, 0.443], [3.031, 8.516, 10.446]], "O": [[9.281, 5.51, 3.409], [8.878, 2.393, 3.536], [3.776, 0.449, 3.794], [10.495, 3.704, 5.208], [3.615, 5.638, 1.732], [8.597, 10.132, 1.648], [3.882, 2.438, 8.773], [6.523, 0.964, 5.175], [0.738, 9.346, 8.168], [2.695, 9.577, 5.621], [5.338, 3.831, 0.038], [2.86, 7.503, 7.798], [0.967, 6.563, 0.418], [2.291, 7.432, 3.243], [3.055, 5.337, 9.471], [4.245, 4.476, 4.08], [6.426, 0.812, 2.63], [4.184, 2.527, 2.363], [6.8, 8.716, 0.513], [8.507, 7.454, 9.042], [6.779, 2.152, 8.863], [8.796, 7.004, 0.865], [7.878, 8.128, 3.403], [9.844, 7.29, 5.563], [9.945, 2.604, 8.83], [6.463, 6.678, 6.955], [6.323, 0.051, 7.419], [0.943, 0.894, 9.413], [8.018, 8.892, 6.061], [7.922, 2.459, 0.707], [10.475, 8.187, 3.187], [7.829, 4.915, 9.74], [0.864, 0.798, 6.338], [5.213, 7.369, 9.76], [6.345, 3.569, 5.746], [5.682, 9.258, 4.461], [4.743, 8.971, 2.0], [8.579, 4.936, 6.515], [4.285, 6.982, 4.617], [6.622, 3.341, 3.169], [3.987, 4.789, 6.97], [1.997, 9.875, 2.569], [6.993, 5.727, 4.342], [1.686, 3.602, 7.102], [1.693, 5.903, 5.57], [0.444, 1.28, 1.615], [3.091, 10.306, 8.359], [5.39, 10.547, 9.977], [9.615, 10.335, 4.271], [2.971, 0.445, 0.267]]}}, "structure_relaxed_by_dft": {"cubic_cell_side_angstrom": 10.618, "positions_angstrom": {"Al": [[3.516, 7.078, 9.411], [3.226, 5.926, 3.534], [3.89, 0.745, 9.422], [7.071, 3.33, 10.135], [3.644, 3.686, 10.051], [6.854, 0.32, 9.061], [1.7, 9.941, 9.774], [2.276, 9.159, 7.3], [6.575, 9.886, 5.829], [7.908, 6.472, 2.696], [7.623, 2.039, 2.306], [3.454, 3.093, 7.197], [2.463, 0.758, 5.256], [9.118, 8.617, 4.602], [4.889, 8.924, 0.158]], "Hf": [[1.627, 4.812, 1.245], [0.176, 2.421, 0.046], [1.986, 5.675, 7.495], [5.219, 4.463, 2.061], [0.392, 6.441, 4.076], [5.423, 5.609, 5.639], [6.995, 2.023, 6.802], [10.172, 1.557, 4.855], [6.914, 6.594, 10.451], [5.104, 2.048, 4.133], [8.904, 9.043, 10.528], [10.482, 10.109, 2.358], [3.724, 8.945, 3.881], [8.219, 4.152, 4.545], [1.965, 3.595, 4.796], [8.42, 6.948, 7.065], [9.858, 5.805, 10.148], [6.663, 9.472, 2.498], [10.197, 0.563, 8.008], [10.12, 3.828, 7.26], [2.575, 1.307, 2.063], [1.806, 8.139, 1.313]], "N": [[2.229, 3.033, 0.459], [3.625, 2.172, 5.689], [0.035, 5.614, 8.19], [8.959, 1.944, 6.541], [1.48, 1.799, 3.975], [1.588, 4.872, 3.254], [10.352, 4.278, 0.667], [6.516, 5.92, 1.649], [8.595, 10.444, 9.129], [0.298, 9.257, 0.452], [3.024, 8.514, 10.41]], "O": [[9.281, 5.512, 3.395], [8.867, 2.387, 3.514], [3.776, 0.444, 3.782], [10.499, 3.688, 5.202], [3.599, 5.668, 1.734], [8.574, 10.124, 1.658], [3.863, 2.436, 8.784], [6.551, 0.954, 5.148], [0.72, 9.345, 8.156], [2.686, 9.567, 5.615], [5.338, 3.805, 0.068], [2.846, 7.504, 7.79], [0.971, 6.556, 0.412], [2.276, 7.431, 3.257], [3.054, 5.317, 9.464], [4.233, 4.476, 4.08], [6.403, 0.806, 2.602], [4.166, 2.542, 2.361], [6.782, 8.699, 0.511], [8.507, 7.432, 9.066], [6.763, 2.151, 8.844], [8.765, 6.986, 0.905], [7.877, 8.116, 3.392], [9.849, 7.276, 5.569], [9.923, 2.611, 8.814], [6.485, 6.638, 6.969], [6.298, 0.055, 7.395], [0.898, 0.898, 9.448], [8.006, 8.854, 6.054], [7.992, 2.437, 0.68], [10.455, 8.172, 3.205], [7.822, 4.888, 9.705], [0.867, 0.812, 6.329], [5.194, 7.355, 9.741], [6.345, 3.573, 5.707], [5.675, 9.245, 4.453], [4.714, 8.944, 1.996], [8.571, 4.928, 6.465], [4.285, 6.973, 4.609], [6.618, 3.328, 3.126], [3.984, 4.777, 6.952], [1.986, 9.853, 2.566], [6.966, 5.72, 4.289], [1.688, 3.602, 7.105], [1.712, 5.888, 5.565], [0.418, 1.273, 1.653], [3.06, 10.316, 8.341], [5.373, 10.525, 9.958], [9.6, 10.318, 4.283], [2.956, 0.434, 0.268]]}}, "run_times": ["melt and quench on the learned potential PET-MAD-S 1.6 (with VASP's single points, to correct its pressure), 6 runs (98 to 103 atoms): 3,430 to 7,391 s each on 4 vCPUs (AMD EPYC, Intel Xeon).", "r²SCAN+rVV10 relaxation in VASP, 6 runs (98 to 103 atoms): 255 to 1,037 s each on 16 vCPUs (AMD EPYC, Intel Xeon).", "r²SCAN response to a field in VASP, 4 runs (98 to 103 atoms): 692 to 3,019 s each on 16 vCPUs (AMD EPYC, Intel Xeon).", "r²SCAN+rVV10 force constants in VASP, 4 runs (98 to 103 atoms): 470 to 825 s each on 16 vCPUs (AMD EPYC, Intel Xeon).", "r²SCAN+rVV10 elastic constants in VASP, 6 runs (98 to 103 atoms): 721 to 1,554 s each on 16 vCPUs (AMD EPYC, Intel Xeon).", "HSE06 levels in VASP, 4 runs (98 to 103 atoms): 215 to 262 s each on 16 vCPUs (AMD EPYC).", "r²SCAN optical spectrum in VASP, 4 runs (98 to 103 atoms): 708 to 855 s each on 16 vCPUs (AMD EPYC)."]}